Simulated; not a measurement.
{"material": "amorphous SiO₂/largely crystalline HfO₂ with an oxide layer of 75% Be and 25% Ti", "family": "dipole layers between amorphous silica and largely crystalline hafnia", "design": {"dopant": "Ti", "codopant": "Be", "share": 75}, "added_cations_1e14_per_cm2": {"Be": 5.44, "Ti": 1.81}, "method": "Learned potentials made this structure. NEP89 quenched the two films, and PET-MAD relaxed them, and then, with every mass set to 25 u, melted the middle of the stack at 5000 K, held it at 3200 K for 4.5 ps, cooled it to 1400 K in 9 ps and then to 100 K, and relaxed it. r²SCAN at 500 eV (PAW, Γ point, dipole correction) then relaxed it for up to 12 steps, towards 0.12 eV/Å. Atoms tagged 0 stayed where the potentials put them, and those tagged 2 moved as one body. The undoped stacks' and crystalline oxides' values were calculated beforehand in the DFT code, with the same PAW files. A threshold shift is the vacuum step of a blank, which is the same stack with a layer of HfO₂, less this stack's.", "check_against_measurements": "This method missed its check: for six elements, differences between mean shifts were 0.32 V off, where 0.25 was allowed and predicting no change gives 0.44. That supports a large change's direction, and not its size. The other quantities are unchecked. No measured shift was compared for Be. Measured with Ti alone, in other stacks: about +0.25 V for 1 nm of its oxide (Maeng et al., Applied Physics Letters 96, 082905, 2010).", "limits": "There is no silicon channel, gate metal or fixed charge, and the layer was put at the interface by hand. The potentials have no explicit long-range electrostatics. PET-MAD's energies favour large dipoles more than r²SCAN's do, so it probably exaggerates differences between layers. The slab's free faces can set its gap. The melt's height is fixed by an assumed volume for each oxide, which the added thickness mostly repeats.", "note": "This is one small glass. Its step scatters from glass to glass by 0.6 to 1.2 V, depending on the layer, so only the mean of many is a prediction. A state's shares are as the DFT code divides it among the atoms, and another division would give other shares.", "zero_of_the_shifts": "The blank only adds HfO₂ to HfO₂, which should shift nothing, yet its vacuum step lies 0.26 ± 0.05 V from that of the stack with no layer, for an unknown cause. So the zero of these shifts is unsure by about that much, and those from the blank were mostly more negative than the measured ones.", "threshold_shift_of_all_cells_V": {"mean": 0.125, "standard_error": 0.074, "cells": 128, "mean_from_the_stack_with_no_layer": 0.389}, "r2SCAN": {"vacuum_step_hafnia_less_silica_eV": -1.898, "slab_gap_eV": 2.502, "highest_filled_state_shares": {"O": 0.93, "Si": 0.03, "Hf": 0.0, "Be": 0.02, "Ti": 0.02}, "lowest_empty_state_shares": {"O": 0.19, "Si": 0.0, "Hf": 0.03, "Be": 0.01, "Ti": 0.77}, "threshold_shift_V": 0.603, "largest_force_left_eV_per_angstrom": 0.1, "dopants": {"Be": {"effective_coordination_number": 3.09, "oxygen_bond_angstrom": 1.576, "share_of_its_oxygens_on_Si": 0.53, "share_of_its_oxygens_on_Hf": 0.53}, "Ti": {"effective_coordination_number": 4.09, "oxygen_bond_angstrom": 1.856, "share_of_its_oxygens_on_Si": 0.33, "share_of_its_oxygens_on_Hf": 0.56}}, "Si_O_Si_bridges": 38, "oxygens_on_one_Si": 19, "O_O_bonds": 0}, "structure_from_the_learned_potentials": {"cell_angstrom": [10.5, 10.5, 28.0], "elements": "O O Si O O O O Si O O O Si O O O Si O Si Si O O O O O O O Si O Si Si O O O Si O O Si O Si O Si O O O O Si O O Si O Si O O O O Si O O Si O O Si Si O O Si Si O Si Si O O O O Hf O O O O O O O O O Hf Hf O Hf Hf O O Hf O Hf O O O Hf O Hf Hf O O O O O O Hf Hf O O O Hf Hf O O Hf O Hf O O Hf O O O Hf O O O O Hf Hf O Hf O O O Hf O O O O Hf Hf Be O Be O O Ti O O Ti Be O Be O O O O Be Be", "tags": "100010011000011001001011001001101010111110011001111100111000010011110011221211122212221211122112112121212221221112121211222212211112221121112121111111111111111111", "positions_angstrom": [[6.497, 10.043, 9.609], [10.329, 9.98, 5.5], [3.38, 1.358, 6.203], [6.757, 5.049, 8.397], [9.92, 7.716, 15.834], [6.169, 8.656, 5.7], [4.841, 9.188, 7.882], [1.546, 1.618, 11.232], [3.795, 9.446, 13.066], [3.032, 5.545, 5.275], [8.821, 7.913, 5.576], [7.364, 7.682, 6.243], [7.902, 3.769, 6.428], [8.704, 6.315, 9.662], [2.347, 2.267, 9.98], [0.332, 0.782, 6.318], [10.494, 8.426, 7.608], [3.791, 2.212, 9.225], [10.331, 9.633, 8.697], [9.469, 2.91, 8.424], [9.152, 4.007, 10.756], [4.723, 3.605, 9.024], [6.66, 3.675, 11.027], [4.312, 9.023, 10.461], [10.488, 4.592, 6.72], [1.016, 7.548, 5.309], [9.326, 2.446, 9.938], [3.54, 8.05, 5.937], [9.413, 3.357, 6.863], [3.801, 8.311, 11.817], [1.503, 0.155, 14.245], [0.295, 0.471, 7.922], [8.548, 2.661, 12.787], [10.304, 8.426, 5.978], [6.05, 7.334, 9.71], [1.853, 0.997, 5.882], [0.621, 6.27, 13.163], [7.541, 5.079, 12.991], [5.155, 3.333, 10.64], [0.019, 1.724, 10.696], [6.217, 2.913, 17.305], [9.912, 2.078, 5.996], [6.963, 6.157, 5.94], [6.495, 9.402, 14.485], [0.625, 5.001, 9.209], [3.625, 4.202, 6.041], [1.872, 6.428, 7.44], [2.023, 5.472, 13.261], [7.256, 6.582, 8.934], [0.934, 9.26, 9.727], [7.906, 3.917, 11.996], [1.674, 2.4, 12.666], [3.558, 1.579, 7.81], [3.666, 2.724, 5.351], [4.807, 1.707, 10.43], [5.458, 8.867, 9.363], [1.964, 0.097, 11.65], [4.324, 0.111, 5.736], [2.386, 6.914, 5.956], [5.187, 4.408, 6.408], [7.48, 7.823, 7.843], [9.972, 5.485, 10.255], [4.714, 9.126, 6.281], [2.556, 3.998, 7.264], [10.499, 6.08, 11.628], [8.611, 2.241, 14.348], [7.812, 10.466, 10.423], [4.93, 9.828, 16.878], [6.7, 4.818, 6.785], [1.29, 4.928, 7.676], [1.106, 3.932, 17.042], [8.944, 9.778, 9.477], [6.443, 5.768, 22.661], [1.193, 8.522, 20.9], [4.767, 5.24, 18.505], [1.184, 5.795, 20.709], [2.306, 7.911, 11.499], [2.93, 4.632, 19.062], [4.089, 3.888, 11.691], [4.697, 8.524, 20.889], [4.695, 0.549, 20.704], [6.443, 0.518, 22.656], [3.004, 9.854, 18.92], [2.94, 5.77, 22.655], [9.945, 9.642, 21.198], [8.191, 1.805, 22.293], [4.63, 7.054, 17.971], [8.192, 7.054, 22.291], [1.188, 0.436, 18.368], [6.435, 0.102, 18.998], [10.133, 2.202, 14.994], [4.693, 1.807, 22.287], [4.691, 3.273, 20.898], [4.584, 0.709, 18.37], [6.594, 4.849, 19.158], [9.942, 8.207, 22.725], [9.835, 4.39, 19.006], [8.298, 0.829, 18.663], [6.44, 8.21, 22.712], [3.266, 8.298, 17.288], [4.692, 7.059, 22.282], [7.986, 3.411, 15.306], [6.44, 2.959, 22.722], [5.101, 2.709, 18.467], [1.188, 3.27, 20.898], [9.94, 5.765, 22.661], [8.199, 8.519, 20.9], [9.491, 8.467, 17.594], [9.938, 4.389, 21.191], [9.939, 2.957, 22.718], [9.041, 5.33, 16.692], [9.836, 9.922, 19.09], [8.311, 5.861, 18.583], [2.939, 4.39, 21.191], [10.134, 1.728, 17.99], [2.946, 8.209, 22.712], [4.99, 8.051, 14.304], [9.946, 0.517, 22.67], [9.676, 3.366, 16.803], [10.091, 6.957, 18.775], [2.94, 2.958, 22.718], [2.946, 9.642, 21.187], [8.198, 0.543, 20.713], [4.694, 5.794, 20.705], [8.148, 10.185, 16.974], [1.191, 1.806, 22.29], [2.947, 0.518, 22.654], [2.614, 1.644, 17.6], [6.188, 6.724, 15.129], [5.839, 1.615, 16.402], [6.506, 4.894, 14.739], [6.443, 4.39, 21.192], [8.189, 3.266, 20.898], [1.19, 7.056, 22.289], [7.772, 2.672, 17.818], [0.899, 9.606, 16.943], [8.19, 5.793, 20.709], [1.112, 5.455, 18.536], [7.661, 0.953, 14.505], [0.794, 7.842, 13.556], [1.188, 0.547, 20.709], [5.868, 4.405, 16.768], [6.449, 9.642, 21.187], [3.068, 3.867, 13.402], [9.66, 6.232, 15.506], [8.009, 1.591, 10.152], [2.156, 2.787, 16.56], [9.345, 9.682, 14.061], [3.376, 8.012, 15.403], [0.315, 9.144, 14.704], [4.799, 4.195, 14.279], [7.751, 7.594, 17.93], [6.607, 10.446, 15.941], [1.267, 1.763, 14.285], [2.332, 2.711, 15.039], [2.485, 10.252, 13.116], [1.918, 6.912, 17.577], [4.781, 7.23, 12.519], [10.107, 5.598, 14.229], [7.76, 10.14, 11.965], [1.667, 9.166, 10.941], [7.925, 10.127, 13.486]]}, "structure_after_r2SCAN": {"cell_angstrom": [10.5, 10.5, 28.0], "elements": "O O Si O O O O Si O O O Si O O O Si O Si Si O O O O O O O Si O Si Si O O O Si O O Si O Si O Si O O O O Si O O Si O Si O O O O Si O O Si O O Si Si O O Si Si O Si Si O O O O Hf O O O O O O O O O Hf Hf O Hf Hf O O Hf O Hf O O O Hf O Hf Hf O O O O O O Hf Hf O O O Hf Hf O O Hf O Hf O O Hf O O O Hf O O O O Hf Hf O Hf O O O Hf O O O O Hf Hf Be O Be O O Ti O O Ti Be O Be O O O O Be Be", "tags": "100010011000011001001011001001101010111110011001111100111000010011110011221211122212221211122112112121212221221112121211222212211112221121112121111111111111111111", "positions_angstrom": [[6.5, 10.054, 9.653], [10.329, 9.98, 5.5], [3.38, 1.358, 6.203], [6.757, 5.049, 8.397], [10.175, 7.958, 15.838], [6.169, 8.656, 5.7], [4.841, 9.188, 7.882], [1.569, 1.71, 11.222], [3.903, 9.592, 12.993], [3.032, 5.545, 5.275], [8.821, 7.913, 5.576], [7.364, 7.682, 6.243], [7.902, 3.769, 6.428], [8.712, 6.342, 9.642], [2.337, 2.337, 9.943], [0.332, 0.782, 6.318], [10.494, 8.426, 7.608], [3.788, 2.232, 9.217], [10.331, 9.633, 8.697], [9.469, 2.91, 8.424], [9.16, 4.064, 10.714], [4.723, 3.605, 9.024], [6.678, 3.67, 11.027], [4.298, 9.047, 10.409], [10.488, 4.592, 6.72], [1.016, 7.548, 5.309], [9.331, 2.482, 9.941], [3.54, 8.05, 5.937], [9.413, 3.357, 6.863], [3.85, 8.389, 11.806], [1.672, 0.325, 14.221], [0.295, 0.471, 7.922], [8.632, 2.812, 12.773], [10.304, 8.426, 5.978], [6.061, 7.346, 9.716], [1.853, 0.997, 5.882], [0.674, 6.428, 13.096], [7.585, 5.22, 12.889], [5.171, 3.342, 10.624], [0.029, 1.798, 10.727], [6.468, 3.205, 17.312], [9.912, 2.078, 5.996], [6.963, 6.157, 5.94], [6.695, 9.596, 14.486], [0.636, 5.012, 9.209], [3.625, 4.202, 6.041], [1.872, 6.428, 7.44], [2.073, 5.625, 13.216], [7.255, 6.587, 8.927], [0.887, 9.248, 9.773], [7.932, 4.01, 11.949], [1.755, 2.52, 12.635], [3.558, 1.579, 7.81], [3.666, 2.724, 5.351], [4.782, 1.726, 10.446], [5.474, 8.876, 9.353], [1.992, 0.184, 11.617], [4.324, 0.111, 5.736], [2.386, 6.914, 5.956], [5.187, 4.408, 6.408], [7.48, 7.823, 7.843], [9.988, 5.534, 10.233], [4.714, 9.126, 6.281], [2.556, 3.998, 7.264], [10.518, 6.158, 11.592], [8.738, 2.458, 14.343], [7.836, 10.494, 10.424], [5.188, 10.089, 16.87], [6.7, 4.818, 6.785], [1.29, 4.928, 7.676], [1.342, 4.229, 16.985], [8.93, 9.802, 9.445], [6.723, 6.141, 22.643], [1.473, 8.895, 20.882], [5.025, 5.568, 18.474], [1.464, 6.167, 20.691], [2.352, 7.984, 11.532], [3.199, 4.958, 19.048], [4.136, 3.968, 11.665], [4.977, 8.896, 20.87], [4.975, 0.921, 20.685], [6.723, 0.89, 22.638], [3.279, 10.189, 18.905], [3.22, 6.142, 22.636], [10.226, 10.014, 21.18], [8.471, 2.178, 22.275], [4.878, 7.373, 17.934], [8.472, 7.426, 22.272], [1.46, 0.758, 18.35], [6.713, 0.372, 19.004], [10.272, 2.415, 14.958], [4.973, 2.179, 22.269], [4.972, 3.645, 20.88], [4.88, 1.021, 18.352], [6.857, 5.194, 19.123], [10.223, 8.579, 22.707], [10.113, 4.723, 19.012], [8.564, 1.135, 18.628], [6.721, 8.582, 22.694], [3.496, 8.612, 17.266], [4.972, 7.431, 22.264], [8.132, 3.658, 15.275], [6.72, 3.332, 22.704], [5.388, 3.005, 18.507], [1.469, 3.642, 20.879], [10.22, 6.137, 22.643], [8.479, 8.891, 20.882], [9.785, 8.775, 17.585], [10.218, 4.761, 21.172], [10.219, 3.33, 22.7], [9.263, 5.592, 16.692], [10.106, 10.256, 19.075], [8.583, 6.186, 18.571], [3.219, 4.763, 21.172], [10.393, 2.03, 17.933], [3.226, 8.581, 22.693], [5.167, 8.283, 14.244], [10.226, 0.889, 22.651], [9.908, 3.643, 16.735], [10.367, 7.275, 18.757], [3.22, 3.331, 22.699], [3.226, 10.014, 21.168], [8.478, 0.916, 20.694], [4.974, 6.166, 20.687], [8.408, 10.474, 16.96], [1.471, 2.178, 22.271], [3.227, 0.89, 22.636], [2.866, 1.964, 17.568], [6.336, 6.922, 15.051], [6.08, 1.85, 16.49], [6.596, 5.086, 14.67], [6.723, 4.763, 21.174], [8.469, 3.638, 20.88], [1.47, 7.428, 22.271], [8.031, 2.987, 17.809], [1.19, 9.88, 16.969], [8.47, 6.166, 20.69], [1.382, 5.748, 18.503], [7.78, 1.177, 14.509], [0.818, 8.02, 13.459], [1.468, 0.92, 20.69], [6.06, 4.668, 16.737], [6.729, 10.014, 21.169], [3.145, 4.034, 13.37], [9.831, 6.487, 15.501], [8.023, 1.617, 10.16], [2.371, 3.064, 16.519], [9.473, 9.93, 14.078], [3.594, 8.291, 15.39], [0.464, 9.331, 14.627], [4.871, 4.389, 14.265], [8.034, 7.907, 17.89], [6.834, 10.654, 15.952], [1.418, 1.927, 14.243], [2.457, 2.885, 15.0], [2.602, 10.409, 13.056], [2.178, 7.209, 17.552], [4.875, 7.357, 12.523], [10.179, 5.812, 14.216], [7.843, 10.196, 11.978], [1.693, 9.222, 10.946], [8.024, 10.284, 13.498]]}, "run_times": ["melt and quench of 2 cells with the learned potential PET-MAD, 64 runs (162 atoms): 3,351 to 7,059 s each on 4 vCPUs (AMD EPYC).", "r²SCAN relaxation, 128 runs (162 atoms): 124 to 1,234 s each on 16 vCPUs (AMD EPYC, Intel Xeon).", "HSE06 single point, 4 runs (162 atoms): 381 to 1,154 s each on 16 vCPUs (AMD EPYC, Intel Xeon)."]}